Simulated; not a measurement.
{"formula": "K2ErBiTe4", "space_group": "P2/m", "property": "Bader charges", "method": {"name": "r²SCAN+rVV10, with Bader's analysis of the density", "program": "our DFT code", "known_error": "In our tests on ten compounds of lanthanides with 4f in the core, our DFT code's charge on the lanthanide was 0.03 to 0.08 e higher than VASP's, and no other element's differed by more."}, "notes": ["Sites are numbered by element in the order of the structure's list, and are given only where an element's atoms differ by 0.05 e or more.", "A Bader charge is not an oxidation state: in a salt it's usually smaller, and in an alloy it also counts how the atoms share the space.", "Our own script averages the atoms' charges, and gives any maximum of the density on a bond between two like atoms of a non-metal or metalloid to those atoms.", "The values leave out spin–orbit coupling.", "The remaining notes are on the crystal's structure and ground state.", "Er is calculated as trivalent, with its 4f electrons held in the core, so their moment and levels are left out. Its PAW file is pslibrary's, regenerated with an added f projector that was set by agreement with VASP.", "Without spin–orbit coupling, the gap in r²SCAN+rVV10 of a compound of Pb, Bi or Po can be far wider than the real one, as it is in PbTe and Bi₂Te₃.", "With spin–orbit coupling a gap in r²SCAN+rVV10 is usually too narrow, so it needn't be nearer the real one than the gap without.", "The ground state's values with spin–orbit coupling are our DFT code's without it, plus the changes that VASP finds in r²SCAN, since our DFT code can't add it with our PAW files that hold 4f electrons in the core."], "caution": "The crystal's structure or ground state is in some doubt; see the notes after the results.", "structure": {"cell": {"a": 7.802, "b": 4.472, "c": 8.506, "beta": 107.55}, "sites": [["K", "1a", 0, 0, 0], ["K", "1e", 0.5, 0.5, 0], ["Er", "1f", 0, 0.5, 0.5], ["Bi", "1g", 0.5, 0, 0.5], ["Te", "2m", 0.2306, 0, 0.7099], ["Te", "2n", 0.2554, 0.5, 0.2868]], "relaxed_in": "r²SCAN+rVV10", "starting_structure": "a calculated one from the Alexandria database"}, "values": {"mean_charges_e": {"K": 0.79, "Er": 1.81, "Bi": 0.91, "Te": -1.08}, "charges_of_unlike_sites_e": {"Te1": -1.15, "Te2": -1.0}, "mean_basin_volumes_Å3": {"K": 22.5, "Er": 17.3, "Bi": 26.2, "Te": 48.6}}, "ground_state": {"method": "r²SCAN+rVV10", "program": "our DFT code", "energy_above_hull_meV_per_atom": 4, "magnetic_order_without_4f_moments": "none"}, "notes_on_the_results": {"notes": ["The remaining notes are on the crystal's structure and ground state.", "The ground state's band edges weren't searched for again with spin–orbit coupling, so its gap with that may be too wide."]}, "run_times": {"this_property": ["Our DFT code, r²SCAN+rVV10 single point with Bader charges (8 atoms, 140 k-points): 53 s on 4 vCPUs (Intel Xeon)."]}}